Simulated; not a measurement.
{"title": "Diffusion of Ag through IrO₂, by Ir vacancies", "series": ["Ag in conducting borides, oxides and phosphides, on a metal's site", "Guests in IrO₂, on the Ir site"], "method": "Plane-wave PAW DFT in our DFT code, in a neutral periodic cell of the ideal crystal, of fixed size, at 0 K, with no zero-point energy or spin–orbit coupling. The learned potentials PET-MAD-S 1.6 and PET-OMat-S 1.0 proposed starting structures, and give none of the values. r²SCAN relaxed them with quicker settings: a 2×2×2 k-mesh, a smearing of 0.2 eV, coarser grids, larger cores for a host's late metals, and plane waves that fade out around 390 eV. r²SCAN's energies are single points at those structures, on a 5×5×5 mesh (interpolated from a coarser one) with that cutoff at 570 eV and a search for lower electronic and magnetic states, and are extrapolated from a smearing of 0.1 eV to none. PBEsol, RPBE and optB86b-vdW gave single points on the coarse mesh, with spin only where r²SCAN has moments and with those structures stretched to each one's own lattice, and take r²SCAN's correction for the mesh. ", "search": "As the barrier was high, each potential led a search of its own. In the one that is kept, the potential found 24 forms and tried 203 paths between them. Over both, r²SCAN made 46 relaxations, screened the saddles that could matter by single points, and made 35 climbing-image elastic bands, from bent starts. No saddle's vibrations were calculated. The search allows one vacancy, within 5.7 Å of the guest, and at most one host atom on a wrong site, so it leaves out clusters of vacancies. This is diffusion through the perfect lattice, while in a real film grain boundaries are often much faster.", "definitions": "The migration barrier is the highest saddle of the lowest path found on which the guest can travel without end, over the defect's lowest form. The pair has to travel as a whole, so the vacancy must also get round the guest, or leave it and come back. A binding energy is positive where the two attract. The activation energies are the highest saddle over the lone guest on its site, with and without the cost of making the vacancy, and hold at low temperature while few guests are paired. But where a vacancy costs less than the binding energy, most guests on these sites are paired in equilibrium, so the one with equilibrium vacancies counts from the pair, and equals the migration barrier. Clusters aren't allowed for. A guest that prefers another sort of site has to pay that difference too. A removed host atom goes to a reservoir at either of two limits. Each is where the host meets that pure element (face-centred cubic Ir; O₂ gas) or, if that comes first, where the other element's vacancies cost nothing. Each method has its own limits, which are named as in r²SCAN. These are outer bounds, which ignore antisites, the host's other compounds and any that the guest would form. A relaxation volume is by how much the defect would swell the crystal at a fixed shape (which the bulk modulus also assumes), and directions are on the conventional cell's three axes.", "known_errors": "Against measurements, the main method's activation energies with equilibrium vacancies, taken at a pure element's chemical potential or midway between the two and not at these records' narrower limits, were 51% off on average (2.25 eV, and at worst 101% too high, for Mo in MoSi₂) for 10 cases in TiC, ZrC, NbC, NiAl, MoSi₂, TiSi₂, CoSi₂ and TiN, and 9 were too high. That misses our mark for the values. The other functionals erred alike. The cell's size and the search's limits explain a part. The rest, which wasn't tested, is probably that real samples are off stoichiometry, and diffuse by clusters of defects or along boundaries. So diffusion in a real film may be many decades faster. The barrier wasn't checked apart from the other terms. In tests, a final mesh 1.6 times as dense moved 9 barriers by 0.01 eV on average (0.4% of their size, and 0.03 eV at most), and 21 vacancies' formation energies by 0.03 eV on average (1.4% of their size, and 0.13 eV at most). Cells of twice the size moved 14 barriers by 0.09 eV on average (3.0% of their size, and 0.39 eV at most), and 12 vacancies' formation energies by 0.07 eV on average (2.3% of their size, and 0.29 eV at most). VASP in our DFT code's place moved 7 barriers by 0.01 eV on average (0.3% of their size, and 0.02 eV at most), and 4 vacancies' formation energies by 0.01 eV on average (0.3% of their size, and 0.02 eV at most). The search can miss a lower path or form. Of 53 routes that a test searched again, twice as hard and with other potentials, 4 ended with a saddle or a resting form over 0.1 eV lower, and 2 with one that much higher, by up to 23% of the barrier. Binding energies are less sure in proportion. The denser mesh moved 7 of them by 0.03 eV on average (9% of their size, and 0.06 eV at most), and the larger cells moved 10 by 0.04 eV (10%, and 0.14 eV at most).", "doubts": ["Some of these results are doubtful; see the notes after them."], "host": {"name": "IrO₂", "structure": "rutile", "space_group": "P4_2/mnm (136)", "r²SCAN lattice constants, Å": [4.488, 4.488, 3.161], "r²SCAN bulk modulus, GPa": 305, "supercell": "144 sites, at least 12.69 Å from their images", "formation energy, eV per atom": {"r²SCAN": -0.95, "PBEsol": -0.88, "RPBE": -0.61, "optB86b-vdW": -0.95}, "r²SCAN mean Bader charges, e": {"Ir": 1.86, "O": -0.93}, "r²SCAN chemical potentials, in eV from the pure elements'": {"Ir-rich": {"Ir": 0.0, "O": -1.43}, "O-rich": {"Ir": -2.86, "O": 0.0}}}, "values": {"migration barrier, eV": {"r²SCAN": 4.66, "PBEsol": 4.58, "RPBE": 4.01, "optB86b-vdW": 4.39}, "vacancy's formation energy, eV": {"against pure Ir": {"r²SCAN": 3.88, "PBEsol": 2.99, "RPBE": 2.2, "optB86b-vdW": 3.08}, "Ir-rich": {"r²SCAN": 3.88, "PBEsol": 2.99, "RPBE": 2.2, "optB86b-vdW": 3.08}, "O-rich": {"r²SCAN": 1.02, "PBEsol": 0.34, "RPBE": 0.38, "optB86b-vdW": 0.24}}, "activation energy with equilibrium vacancies, eV": {"Ir-rich": {"r²SCAN": 8.45, "PBEsol": 7.48, "RPBE": 6.13, "optB86b-vdW": 7.38}, "O-rich": {"r²SCAN": 5.59, "PBEsol": 4.83, "RPBE": 4.3, "optB86b-vdW": 4.55}}, "binding energy of the lowest pair, eV": {"r²SCAN": 0.09, "PBEsol": 0.09, "RPBE": 0.08, "optB86b-vdW": 0.08}, "activation energy at a fixed concentration of vacancies, eV": {"r²SCAN": 4.57, "PBEsol": 4.5, "RPBE": 3.93, "optB86b-vdW": 4.31}, "r²SCAN binding energy of a pair 5.49 Å apart, partly with the quicker settings, eV": 0.05, "the path's highest hop that moves the guest": {"in which": "an atom of Ir moves 2.09 Å and the guest moves 1.06 Å", "its top over the lowest pair, eV": {"r²SCAN": 4.66, "PBEsol": 4.58, "RPBE": 4.01, "optB86b-vdW": 4.39}}, "directions": "That barrier is for travel along [0 0 1] or any equivalent. A vacancy that goes further than 5.7 Å from the guest wasn't tried, and might open more directions at that barrier.", "migration barrier in all three dimensions (an upper bound), eV": {"r²SCAN": 4.72, "PBEsol": 4.62, "RPBE": 4.14, "optB86b-vdW": 4.49}, "agreement": "r²SCAN, PBEsol, RPBE and optB86b-vdW put the migration barrier from 4.01 to 4.66 eV, a spread of 14% of r²SCAN's value."}, "rates": {"about": "Each is log₁₀ of a rate in s⁻¹, as ν exp(−E/kT) with that functional's energy. ν is 4.8 THz, the frequency in a sine-shaped well of the limiting hop's r²SCAN height, length and mass. That leaves out the entropy and the number of equivalent hops, which can add two or more decades, and an error of 0.1 eV is 0.75 decades at 400 °C.", "one pair's passages over the highest saddle": {"100 °C": {"r²SCAN": -50.2, "PBEsol": -49.2, "RPBE": -41.4, "optB86b-vdW": -46.6}, "400 °C": {"r²SCAN": -22.2, "PBEsol": -21.6, "RPBE": -17.3, "optB86b-vdW": -20.2}, "800 °C": {"r²SCAN": -9.2, "PBEsol": -8.8, "RPBE": -6.1, "optB86b-vdW": -7.9}}}, "the lowest form, in r²SCAN": {"form": "The guest is on a site of Ir, 0.03 Å from its centre. Empty site: Ir (5.7 Å from the guest).", "guest's nearest atoms' distances, Å": {"O": [2.01, 2.04, 2.16, 2.16, 2.16, 2.16]}, "guest's Bader charge, e": 1.22, "guest's Bader volume, Å³": 12.4, "guest's moment, μB": 0.0, "relaxation volume, Å³": 0.9, "atoms around the guest (x y z from it, Å)": "O -1.42 -1.42 -0.05; O 1.44 1.44 -0.01; O 0.92 -0.88 1.74; O -0.84 0.96 -1.74; O -0.89 0.92 1.74; O 0.96 -0.84 -1.74; Ir -0.03 -0.03 -3.20; Ir 0.01 0.02 3.20; O 1.39 -3.06 0.00; O -3.06 1.39 0.00; O 3.10 -1.35 0.00; O -1.35 3.10 0.00"}, "the highest saddle, in r²SCAN": {"on a hop in which": "an atom of Ir moves 2.09 Å and the guest moves 1.06 Å", "guest's nearest atoms' distances, Å": {"O": [2.06, 2.06, 2.09, 2.12, 2.56, 2.63], "Ir": [2.63]}, "guest's Bader charge, e": 0.99, "guest's Bader volume, Å³": 13.0, "guest's moment, μB": 0.06, "relaxation volume, Å³": 6.6, "atoms around the guest (x y z from it, Å)": "O 1.69 1.18 -0.03; O -1.09 -1.75 -0.04; O -0.73 0.71 1.82; O -0.72 0.71 -1.86; O 1.34 -0.98 -1.95; O 1.24 -1.22 1.97; Ir 1.75 -1.90 -0.49; O -1.16 2.86 -0.04; O -2.86 1.15 -0.04; Ir 0.24 -0.25 3.14; Ir 0.21 -0.19 -3.28; Ir -2.05 2.05 1.59; Ir -2.05 2.04 -1.66"}, "path": {"about": "Energies here are r²SCAN's with the quicker settings, over form A, which is the lowest with the final ones. These hops can be repeated without end, and each round advances the guest by 3.16 Å along [0 0 1] on average.", "forms": {"A": {"energy, eV": 0.0, "form": "The guest is on a site of Ir, 0.03 Å from its centre. Empty site: Ir (5.7 Å from the guest)."}, "B": {"energy, eV": 0.03, "form": "The guest is on a site of Ir, 0.01 Å from its centre. Empty site: Ir (5.7 Å from the guest)."}, "C": {"energy, eV": 0.18, "form": "The guest is on a site of Ir, 0.21 Å from its centre. Empty site: Ir (3.3 Å from the guest)."}, "D": {"energy, eV": 3.12, "form": "The guest lies off the sites, 0.86 Å from the nearest. Empty or shared sites: Ir (0.9 Å from the guest), Ir (4.3 Å from the guest), Ir (4.3 Å from the guest). An atom of Ir (2.7 Å from the guest) lies off the sites, 1.84 Å from an atom of O."}, "E": {"energy, eV": 2.88, "form": "The guest is on a site of Ir, 0.1 Å from its centre. Empty or shared sites: Ir (3.2 Å from the guest), Ir (5.8 Å from the guest). An atom of Ir (3.6 Å from the guest) lies off the sites, 1.84 Å from an atom of O."}, "F": {"energy, eV": 0.45, "form": "The guest is on a site of Ir, 0.13 Å from its centre. Empty site: Ir (3.0 Å from the guest)."}}, "hops": [{"from": "B", "to": "C", "in which": "an atom of Ir moves 2.98 Å", "top, eV": 4.56}, {"from": "C", "to": "D", "in which": "an atom of Ir moves 2.09 Å and the guest moves 1.06 Å", "top, eV": 4.72}, {"from": "D", "to": "C", "in which": "an atom of Ir moves 2.09 Å and the guest moves 1.06 Å", "top, eV": 4.72}, {"from": "C", "to": "B", "in which": "an atom of Ir moves 2.98 Å", "top, eV": 4.56}, {"from": "B", "to": "E", "in which": "an atom of Ir moves 1.25 Å", "top, eV": 3.31}, {"from": "E", "to": "F", "in which": "an atom of Ir moves 2.35 Å", "top, eV": 4.54}, {"from": "F", "to": "F", "in which": "the guest moves 2.91 Å", "top, eV": 2.69}, {"from": "F", "to": "E", "in which": "an atom of Ir moves 2.35 Å", "top, eV": 4.54}, {"from": "E", "to": "B", "in which": "an atom of Ir moves 1.25 Å", "top, eV": 3.31}]}, "notes_on_the_results": {"doubts": ["The final run for the highest saddle fell 0.06 eV into another electronic or magnetic state, and the atoms weren't relaxed again.", "The final run for another saddle fell 0.14 eV into another electronic or magnetic state, and the atoms weren't relaxed again."]}, "run_times": ["r²SCAN relaxation of the perfect supercell, in our DFT code (144 atoms): 59 s on 16 vCPUs (AMD EPYC).", "r²SCAN single points at the full cutoff, on the fine mesh with a search for lower electronic states, and on the coarse mesh, in our DFT code, 3 runs (143 to 144 atoms): 539 to 2,387 s each on 32 vCPUs (AMD EPYC, Intel Xeon).", "single points in PBEsol, RPBE, optB86b-vdW, in our DFT code, 3 runs (143 to 144 atoms): 159 to 272 s each on 8 vCPUs (AMD EPYC).", "relaxations of a reference crystal or molecule in each functional, in our DFT code, 8 runs (1 to 6 atoms): 8 to 46 s each on 8 vCPUs (AMD EPYC, Intel Xeon).", "a search for forms and paths with the learned potential PET-MAD-S 1.6, which only proposes structures (143 atoms): 3,924 s on 8 vCPUs (Intel Xeon).", "a stretch of the search for the lowest path, which is many r²SCAN relaxations and elastic bands, in our DFT code, 6 runs (143 atoms): 635 to 3,511 s each on 16 vCPUs (AMD EPYC, AMD EPYC 9755, Intel Xeon).", "a search for forms and paths with the learned potential PET-OMat-S 1.0, which only proposes structures (143 atoms): 3,653 s on 8 vCPUs (Intel Xeon).", "a stretch of the search for the lowest path, which is many r²SCAN relaxations and elastic bands, in our DFT code (143 atoms): 913 s on one H100.", "r²SCAN single points at the full cutoff, on the fine mesh with a search for lower electronic states, and on the coarse mesh, in our DFT code, 8 runs (143 atoms): 122 to 214 s each on one H100.", "single points in PBEsol, RPBE, optB86b-vdW, in our DFT code (143 atoms): 295 s on one H100.", "single points in HSE06, in our DFT code (143 atoms): 861 s on one H100.", "a search for single sites' forms with the learned potential PET-MAD-S 1.6, which only proposes structures, 2 runs (143 to 144 atoms): 228 to 1,328 s each on 4 vCPUs (AMD EPYC).", "r²SCAN relaxations of one site, in our DFT code, 2 runs (143 to 144 atoms): 71 to 253 s each on 8 vCPUs (AMD EPYC, Intel Xeon)."]}